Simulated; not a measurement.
{"formula": "Rb3CoO3", "space_group": "P6_3/m", "property": "refractive index and optical absorption", "method": {"name": "r²SCAN+U by independent particles, moved to HSE06's gap, without excitons, local fields, phonons or spin–orbit coupling", "program": "dft", "known_error": "We have no test on magnets, and in our tests on 54 other crystals with direct gaps over 1.2 eV, it missed the refractive index measured below the gap by 3% on average."}, "notes": ["In a magnet one shift for all transitions is crude, and those within an ion's own shell, which colour many such crystals, are missing.", "The onsets share the error of HSE06's gap. In our tests on 44 magnetic insulators of 3d metals, HSE06 missed the measured gap, mostly an edge of absorption, by 0.7 eV on average, and was usually too wide.", "The remaining notes are on the crystal's structure and ground state.", "In our tests on oxides, the gap in r²SCAN with a U missed measured ones by 0.5 eV on average, and was about as often too wide as too narrow.", "r²SCAN+U can choose the wrong magnetic order, or give one to a crystal that really has none."], "values": {"refractive_index_at_long_wavelengths": 1.7, "electronic_permittivity": 2.89, "refractive_index_at_589_nm": 1.75, "refractive_index_at_589_nm_by_polarisation": {"across c": 1.81, "along c": 1.62}, "birefringence_at_long_wavelengths": 0.158, "birefringence_at_589_nm": 0.195, "abbe_number": 18, "onset_of_direct_absorption_at_1_per_μm_eV": 3.27, "onset_above_band_gap_eV": 0.06, "onset_of_direct_absorption_at_10_per_μm_eV": 4.59, "direct_absorption_at_589_nm_per_μm": 0, "efficiency_of_an_ideal_solar_cell_0.5_μm_thick_by_direct_absorption_percent": 2.2}, "structure": {"cell": {"a": 8.023, "c": 5.77}, "sites": [["Rb", "6h", 0.3675, 0.0973, 0.25], ["Co", "2c", "1/3", "2/3", 0.25], ["O", "6h", 0.1277, 0.6944, 0.25]], "relaxed_in": "r²SCAN+U (U = 2.3 eV on Co)", "starting_structure": "a calculated one, made by putting other elements into a structure from the Materials Project or the Crystallography Open Database and relaxing it with the learned potential PET-OMat"}, "ground_state": {"method": "r²SCAN+U", "program": "dft", "energy_above_hull_meV_per_atom": 0, "magnetic_order": "ferromagnetic"}, "notes_on_the_results": {"notes": ["Every transition is moved up by 1.07 eV, which makes the least direct gap 3.21 eV, as in HSE06. That is also its band gap.", "The transition across r²SCAN+U's least direct gap, at Γ, is allowed: its Kane energy 2|p|²/m is 1.22 eV, as a mean over polarisations (1.8 across c and 0.00 along c). That is summed over the 4 transitions within about 0.03 eV of the lowest.", "Some polarisation reaches 1 per μm at 3.25 eV, and at 4.72 eV all of them do, a spread of 1.47 eV. By axis, it is first reached at 3.25 eV across c and 4.72 eV along c.", "Up to 10 eV, the mean ε₂, smoothed by 0.1 eV, has peaks of 2.2 at 4.7 eV, 3.7 at 5.1 eV, 3.0 at 7.5 eV and 1.8 at 8.9 eV."]}, "run_times": {"this_property": ["HSE06 single point with band energies (14 atoms, 36 k-points, bands at 3 k-points, spin-polarised): 73 s on 16 vCPUs (Intel Xeon).", "r²SCAN+U single point with independent-particle optics (14 atoms, 200 k-points, 136 bands, k·p interpolation between the k-points, spin-polarised): 61 s on 16 vCPUs (Intel Xeon).", "r²SCAN+U single point with independent-particle optics (14 atoms, 200 k-points, 1 k-point for the optics, 34 empty bands, spin-polarised): 26 s on 16 vCPUs (Intel Xeon).", "Together these used 43 vCPU-minutes."]}}